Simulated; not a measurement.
{"formula": "Sr6Si2NF", "space_group": "Fm-3m", "property": "relaxed structure and formation energy", "method": {"name": "r²SCAN+rVV10", "program": "dft", "known_error": "On compounds with a large volume per atom in our tests, it missed measured formation enthalpies by 0.06 eV per atom and volumes by 1.7% on average. Its competing phases and elements may have used one too. Put on one zero, their energies agreed within 0.13 meV per atom in nine of ten, but about one magnetic run in fifty ended in another state."}, "notes": ["A learned potential took the relaxation's first steps, and DFT finished it. No distortion of lower symmetry was looked for, except any that an order of spins or orbitals brings, so the crystal may be unstable against one.", "The hull is built from a list of measured and predicted phases of these elements, in the same method. Most of those were relaxed by a learned potential and then loosely by DFT, which in a few left the potential's cell as it was.", "Our list of phases has no other structure of this formula, so none was compared."], "caution": "Some of these results are doubtful; see the notes after them.", "structure": {"cell": {"a": 10.157}, "sites": [["Sr", "24e", 0.2434, 0, 0], ["Si", "8c", 0.25, 0.25, 0.25], ["N", "4a", 0, 0, 0], ["F", "4b", 0.5, 0.5, 0.5]], "relaxed_in": "r²SCAN+rVV10", "before_relaxation": {"source": "a calculated one from the Alexandria database", "space_group": "Fm-3m", "cell": {"a": 10.265}, "sites": [["Sr", "24e", 0.2429, 0, 0], ["Si", "8c", 0.25, 0.25, 0.25], ["N", "4a", 0, 0, 0], ["F", "4b", 0.5, 0.5, 0.5]]}}, "values": {"formation_energy_eV_per_atom": -1.135, "energy_above_hull_meV_per_atom": 20, "cohesive_energy_eV_per_atom": 3.83, "band_gap_eV": 0.18, "gap_is_direct": true, "least_direct_gap_eV": 0.18, "density_g_per_cm3": 3.9, "volume_Å3_per_atom": 26.2, "magnetic_order": "none", "dimensions_of_bonding": 3, "is_polar": false, "nearest_neighbours_Å": {"Sr–N": 2.47, "Sr–F": 2.61, "Sr–Si": 3.59}, "neighbours": {"Sr": "1 N at 2.47 Å, 1 F at 2.61 Å (N–Sr–F 180°), 4 Sr at 3.50 Å and 4 Si at 3.59 Å", "Si": "12 Sr at 3.59 Å [cuboctahedron]", "N": "6 Sr at 2.47 Å [NSr₆ octahedron]", "F": "6 Sr at 2.61 Å [FSr₆ octahedron]"}, "lowest_mixture_of_other_formulas": [{"formula": "Sr2Si", "space_group": "Pnma", "share_of_atoms": 0.5, "formation_energy_eV_per_atom": -0.48, "structure_is_from": "the Materials Project"}, {"formula": "Sr5Si2N6", "space_group": "C2/c", "share_of_atoms": 0.217, "formation_energy_eV_per_atom": -1.261, "structure_is_from": "the Materials Project"}, {"formula": "SrF2", "space_group": "Fm-3m", "share_of_atoms": 0.15, "formation_energy_eV_per_atom": -4.284, "structure_is_from": "the Materials Project"}, {"formula": "Sr", "share_of_atoms": 0.133}], "energy_above_that_mixture_meV_per_atom": 20}, "notes_on_the_results": {"notes": ["With a gap as narrow as this crystal's, r²SCAN+rVV10 can put the wrong valley lowest, as it does in Ge.", "The formation energy is relative to fcc Sr (ferromagnetic in r²SCAN+rVV10, unlike the real metal; the moments lower it by about 8 meV per atom), diamond Si, N₂ molecules and F₂ molecules.", "No moments survive from a start with parallel spins.", "The band gap is direct, at Γ.", "In r²SCAN+rVV10, a gap as narrow as this crystal's is often half the real one, or less."]}, "run_times": {"relaxation_and_ground_state": ["The learned potential PET-MAD, first guess at the structure, which DFT may not use (10 atoms): 12 s on 4 vCPUs (Intel Xeon).", "r²SCAN+rVV10 single point, 3 runs (10 atoms, 4×4×4 k-mesh): from 5 s (light settings) to 9 s (spin-polarised, light settings) on 4 vCPUs (AMD EPYC), summing to 23 s.", "r²SCAN+rVV10 relaxation (10 atoms, 4×4×4 k-mesh, 5 steps): 10 s on 4 vCPUs (AMD EPYC).", "r²SCAN+rVV10 relaxation (10 atoms, 6×6×6 k-mesh, 2 steps): 5 s on 16 vCPUs (AMD EPYC).", "r²SCAN+rVV10 single point with band energies, 4 runs (10 atoms, 5×5×5 k-mesh): from 7 s (bands at 2 k-points) to 13 s (bands at 32 k-points) on 4 vCPUs (AMD EPYC), summing to 36 s.", "Together these used 6.7 vCPU-minutes."]}}